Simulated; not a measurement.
{"formula": "CeRhC2", "space_group": "P4_3", "property": "a calculation that gave no result", "of": {"calculation": "magnetocrystalline anisotropy", "settings": {"functional": "r2SCAN", "self-consistent": false}}, "method": {"name": "magnetocrystalline anisotropy, for the crystal as relaxed in r²SCAN", "program": "dft"}, "notes": ["The remaining notes are on the crystal's structure and ground state.", "r²SCAN leaves the 4f electron of trivalent Ce at the Fermi level, which can make an insulator a metal. A partly filled 4f shell has several states in r²SCAN, and a calculation can end in one that is up to 0.1 eV per atom above the lowest.", "r²SCAN can give a metal moments that are too large, or that the real one lacks, and can choose the wrong order."], "caution": "The crystal's structure or ground state is in some doubt; see the notes after the results.", "structure": {"cell": {"a": 3.921, "c": 15.307}, "sites": [["Ce", "4a", 0.1386, 0.1405, 0], ["Rh", "4a", 0.3469, 0.361, 0.4065], ["C", "4a", 0.1485, 0.6456, 0.8618], ["C", "4a", 0.3428, 0.3518, 0.5405]], "relaxed_in": "r²SCAN", "starting_structure": "a measured one from the Crystallography Open Database"}, "ground_state": {"method": "r²SCAN", "program": "dft", "energy_above_hull_meV_per_atom": 0, "magnetic_order": "ferromagnetic", "kind_of_order_is_decided_in_this_method": false}, "notes_on_the_results": {"notes": ["The anisotropy is not settled, since the spins' response to spin–orbit coupling could not be solved.", "The remaining notes are on the crystal's structure and ground state.", "The magnetic order is undecided, since the lowest states are too close to rank with confidence."]}, "run_times": {"this_calculation": ["r²SCAN single point with force-theorem magnetic anisotropy, stopped by an error (16 atoms, 200 k-points, spin-polarised): 11 min on 16 vCPUs (AMD EPYC)."]}}